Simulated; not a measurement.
{"formula": "Ti3MoPt", "space_group": "Cmcm", "property": "relaxed structure and formation energy", "method": {"name": "r²SCAN", "program": "dft", "known_error": "On alloys and other crystals with few anions or none in our tests, it missed measured formation enthalpies by 0.05 eV per atom and volumes by 1.5% on average. Its competing phases and elements may have used any of our builds. Put on one zero, their energies agreed within 0.13 meV per atom in nine of ten, but about one magnetic run in fifty ended in another state."}, "notes": ["A learned potential took the relaxation's first steps, and DFT finished it. No distortion of lower symmetry was looked for, except any that an order of spins or orbitals brings, so the crystal may be unstable against one.", "The values with spin–orbit coupling rest on a further run, with no atom moved. All the others leave it out.", "The hull is built from a list of measured and predicted phases of these elements, in the same method. Most of those were relaxed by a learned potential and then loosely by DFT, which in a few left the potential's cell as it was.", "In our tests the cohesive energies of 22 transition metals missed by 0.4 eV per atom on average, and a compound carries its elements' errors in proportion.", "The states at the Fermi level are averaged over about 0.1 eV.", "A label such as Ti1 counts that element's sites, in the structure's order.", "The formation energy is relative to ω-Ti (lower in r²SCAN than its usual form), bcc Mo and fcc Pt.", "Our list of phases has no other structure of this formula, so none was compared."], "values": {"formation_energy_eV_per_atom": -0.567, "energy_above_hull_meV_per_atom": 19, "cohesive_energy_eV_per_atom": 5.64, "band_gap_eV": 0.0, "states_at_fermi_level_per_eV_per_atom": 0.62, "unenhanced_sommerfeld_coefficient_mJ_per_K2_per_mol_of_atoms": 1.45, "density_g_per_cm3": 9.26, "volume_Å3_per_atom": 15.58, "magnetic_order": "none", "formation_energy_with_spin_orbit_eV_per_atom": -0.569, "band_gap_with_spin_orbit_eV": 0.0, "states_at_fermi_level_with_spin_orbit_per_eV_per_atom": 0.62, "dimensions_of_bonding": 3, "is_polar": false, "nearest_neighbours_Å": {"Ti–Mo": 2.68, "Ti–Pt": 2.68}, "neighbours": {"Ti1": "2 Pt at 2.68 Å, 3 Mo (2 at 2.69 and 1 at 3.26 Å) and 9 Ti at 2.81 to 3.13 Å", "Ti2": "4 Mo at 2.72 Å, 4 Pt (2 at 2.72 and 2 at 2.73 Å) and 6 Ti (2 at 3.10 and 4 at 3.13 Å)", "Ti3": "2 Pt at 2.68 Å, 2 Mo at 2.68 Å and 9 Ti at 2.82 to 3.13 Å", "Mo": "9 Ti (8 at 2.68 to 2.72 and 1 at 3.26 Å) and 5 Pt (4 at 3.13 and 1 at 3.16 Å)", "Pt": "8 Ti (4 at 2.68, 2 at 2.72 and 2 at 2.73 Å) and 5 Mo (4 at 3.13 and 1 at 3.16 Å)"}, "lowest_mixture_of_other_formulas": [{"formula": "Ti3Pt", "space_group": "Pm-3n", "share_of_atoms": 0.533, "formation_energy_eV_per_atom": -0.694, "structure_is_from": "the Materials Project"}, {"formula": "Ti2MoPt", "space_group": "Fm-3m", "share_of_atoms": 0.267, "formation_energy_eV_per_atom": -0.699, "structure_is_from": "the Materials Project"}, {"formula": "TiMo2", "space_group": "I4/mmm", "share_of_atoms": 0.2, "formation_energy_eV_per_atom": -0.147, "structure_is_from": "OQMD"}], "energy_above_that_mixture_meV_per_atom": 19}, "structure": {"cell": {"a": 4.429, "b": 15.888, "c": 4.43}, "sites": [["Ti", "4c", 0, 0.0545, 0.25], ["Ti", "4c", 0, 0.2498, 0.25], ["Ti", "4c", 0, 0.4446, 0.25], ["Mo", "4c", 0, 0.8491, 0.25], ["Pt", "4c", 0, 0.65, 0.25]], "relaxed_in": "r²SCAN", "before_relaxation": {"source": "a calculated one from the Alexandria database", "space_group": "Cmcm", "cell": {"a": 4.443, "b": 15.939, "c": 4.442}, "sites": [["Ti", "4c", 0, 0.0539, 0.25], ["Ti", "4c", 0, 0.2498, 0.25], ["Ti", "4c", 0, 0.4454, 0.25], ["Mo", "4c", 0, 0.8491, 0.25], ["Pt", "4c", 0, 0.6495, 0.25]]}}, "notes_on_the_results": {"notes": ["No lower state came from starting with parallel or opposed spins."]}, "run_times": {"relaxation_and_ground_state": ["The learned potential PET-MAD, first guess at the structure, which DFT may not use (10 atoms): 13 s on 4 vCPUs (AMD EPYC).", "r²SCAN single point, 10 runs (10 atoms): from 10 s (216 k-points, light settings) to 28 s (216 k-points, spin-polarised, light settings) on 4 vCPUs (AMD EPYC), summing to 3.1 min.", "r²SCAN single point, 2 runs (20 atoms, 120 k-points, spin-polarised, light settings): 18 to 23 s each on 16 vCPUs (AMD EPYC).", "r²SCAN relaxation, 2 runs (10 atoms): 11 s (280 k-points, 6 steps) and 16 s (576 k-points, 5 steps) on 16 vCPUs (AMD EPYC).", "r²SCAN single point with band energies (10 atoms, 280 k-points, bands at 262 k-points): 11 s on 16 vCPUs (AMD EPYC).", "r²SCAN single point with density of states (10 atoms, 189 k-points, 1,512-point k-mesh for the density of states): 12 s on 16 vCPUs (AMD EPYC).", "r²SCAN+SOC single point with density of states (10 atoms, 189 k-points, 1,512-point k-mesh for the density of states): 41 s on 16 vCPUs (AMD EPYC).", "Together these used 48 vCPU-minutes."]}}